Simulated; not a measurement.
{"formula": "AuInSnSe3", "space_group": "Cmcm", "property": "orbital make-up of the electronic states", "method": {"name": "r²SCAN+rVV10, with Löwdin's projections of the states", "program": "our DFT code", "known_error": "In our tests on 61 crystals, our DFT code and VASP agreed within 0.05 eV on a centre and 1 point on a share nine times in ten, but another choice of orbitals often changes a share by 10 to 60% of itself, and typically moves a centre by 0.1 eV, or by 0.3 for an early metal's d and 0.7 for a metal's p."}, "notes": ["Our DFT code projects the states on free atoms' orbitals, made orthogonal by Löwdin's method, and our own script averages over energy, so counts and shares are approximate.", "A shell's centre is the mean energy of the middle 80% of its filled states, over all its element's atoms, and its marks are the means around their 10% and 90% points. Its count includes its share of the bonds, so a formally empty shell has one too.", "Energies are from the valence-band top, and states are counted down to −12 eV, or −17 for In 5s, In 5p, Sn 5s, Sn 5p and Se 4p. A shell may have gaps between its marks, so its centre is a mean and needn't be a level. Weight in a distant band can pull a mark far out, and the centre too.", "The shares of the highest filled and the lowest empty state are means over any states that are degenerate with them. Those within 0.3 eV can differ, since a flatter band nearby can outweigh that state.", "The rest of the states lies in shells that aren't named, such as most elements' outer s, or in no orbital, as between the atoms. Most metals' empty p shells aren't projected on, so their neighbours' counts and shares take in part of that weight.", "These states are calculated without spin–orbit coupling, which would split Au 5d, In 5p, Se 4p and Sn 5p."], "caution": "The crystal's structure or ground state is in some doubt; see the notes after the results.", "structure": {"cell": {"a": 3.977, "b": 14.093, "c": 10.732}, "sites": [["Au", "4c", 0, 0.339, 0.25], ["In", "4a", 0, 0, 0], ["Sn", "4c", 0, 0.6898, 0.25], ["Se", "4c", 0, 0.0508, 0.25], ["Se", "8f", 0, 0.3671, 0.0232]], "relaxed_in": "r²SCAN+rVV10", "starting_structure": "a calculated one from the Open Quantum Materials Database"}, "values": {"filled_shells": {"Au 5d": {"electrons_per_atom": 9.6, "centre_eV": -4.44, "lower_mark_eV": -5.7, "upper_mark_eV": -2.6}, "In 5s": {"electrons_per_atom": 1.0, "centre_eV": -6.63, "lower_mark_eV": -12.7, "upper_mark_eV": -3.8}, "In 5p": {"electrons_per_atom": 1.6, "centre_eV": null, "lower_mark_eV": null, "upper_mark_eV": -2.2}, "Sn 5s": {"electrons_per_atom": 1.8, "centre_eV": -6.43, "lower_mark_eV": -8.9, "upper_mark_eV": -1.0}, "Sn 5p": {"electrons_per_atom": 1.9, "centre_eV": null, "lower_mark_eV": null, "upper_mark_eV": -1.7}, "Se 4p": {"electrons_per_atom": 4.5, "centre_eV": -3.28, "lower_mark_eV": -6.4, "upper_mark_eV": -1.3}}, "shares_within_0.3_eV_of_the_valence_band_top_percent": {"Se 4p": 48, "Sn 5s": 20, "Au 5d": 16, "Sn 5p": 8, "In 5s": 1, "In 5p": 1, "the rest": 7}, "shares_within_0.3_eV_of_the_conduction_band_bottom_percent": {"Se 4p": 37, "In 5s": 24, "Sn 5p": 18, "Au 5d": 2, "Sn 5s": 2, "In 5p": 1, "the rest": 14}, "shares_of_the_highest_filled_state_percent": {"Se 4p": 48, "Sn 5s": 19, "Au 5d": 18, "Sn 5p": 8, "In 5p": 1, "the rest": 6}, "shares_of_the_lowest_empty_state_percent": {"Se 4p": 35, "Sn 5p": 25, "In 5s": 24, "Au 5d": 2, "the rest": 14}}, "ground_state": {"method": "r²SCAN+rVV10", "program": "our DFT code", "energy_above_hull_meV_per_atom": 29, "magnetic_order": "none"}, "notes_on_the_results": {"notes": ["Part of In 5p lies far down, among the s bands, which pull its lower mark down to −13.9 eV, and can pull its centre too, which comes out at −6.59 eV, so neither is given as a value.", "Part of Sn 5p lies far down, among the s bands, which pull its lower mark down to −10.8 eV, and can pull its centre too, which comes out at −4.30 eV, so neither is given as a value.", "The remaining notes are on the crystal's structure and ground state.", "In r²SCAN+rVV10, a gap as narrow as this crystal's is often half the real one, or less."]}, "run_times": {"this_property": ["Our DFT code, r²SCAN+rVV10 single point with density of states (12 atoms, 192 k-points, 1,350-point k-mesh for the density of states): 51 s on 16 vCPUs (AMD EPYC)."]}}